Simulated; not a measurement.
{"formula": "Eu(OH)I", "space_group": "C2/m", "property": "relaxed structure and formation energy", "method": {"name": "r²SCAN", "program": "our DFT code", "known_error": "On oxides and halides in our tests, it missed measured formation enthalpies by 0.07 eV per atom and volumes by 1% on average. Its competing phases and elements may have used any of our builds. Put on one zero, their energies agreed within 0.13 meV per atom in nine of ten, but about one magnetic run in fifty ended in another state."}, "notes": ["A learned potential took the relaxation's first steps, and DFT finished it. No distortion of lower symmetry was looked for, except any that an order of spins or orbitals brings, so the crystal may be unstable against one.", "The values with spin–orbit coupling rest on a further run, with no atom moved and the spins started along c. All the others leave it out. In our tests on six compounds, our DFT code and VASP differed by 0.01 eV per atom on average in the coupling's effect on the formation energy.", "The hull is built from a list of measured and predicted phases of these elements, in the same method. Most of those were relaxed by a learned potential and then loosely by DFT, which in a few left the potential's cell as it was.", "The formation energy leaves out zero-point energy, which matters with so much hydrogen.", "r²SCAN can make the volume of a compound of divalent Eu 5% too small.", "With spin–orbit coupling a gap in r²SCAN is usually too narrow, so it needn't be nearer the real one than the gap without.", "r²SCAN can choose the wrong magnetic order, or give one to a crystal that really has none."], "caution": "Some of these results are doubtful; see the notes after them.", "values": {"formation_energy_eV_per_atom": -1.982, "energy_above_hull_meV_per_atom": 0, "cohesive_energy_eV_per_atom": 4.14, "band_gap_eV": 0.86, "gap_is_direct": false, "least_direct_gap_eV": 0.87, "density_g_per_cm3": 5.31, "volume_Å3_per_atom": 23.11, "magnetic_order": "ferromagnetic", "kind_of_order_is_decided_in_this_method": true, "net_moment_μB_per_formula_unit": 7.0, "formation_energy_with_spin_orbit_eV_per_atom": -1.972, "band_gap_with_spin_orbit_eV": 0.62, "dimensions_of_bonding": 3, "is_polar": false, "nearest_neighbours_Å": {"O–H": 0.97, "Eu–O": 2.46, "H–I": 3.07}, "neighbours": {"Eu": "3 O at 2.46 Å and 4 I (1 at 3.37, 2 at 3.42 and 1 at 3.47 Å)", "O": "1 H at 0.97 Å and 3 Eu at 2.46 Å", "H": "1 O at 0.97 Å, facing 2 I at 3.07 Å (O–H···I 125°)", "I": "2 H at 3.07 Å (bonded to other atoms) and 4 Eu (1 at 3.37, 2 at 3.42 and 1 at 3.47 Å)"}, "shortest_distances_of_other_pairs_Å": {"Eu–Eu": 3.82}, "lowest_mixture_of_other_formulas": [{"formula": "EuI2·H2O", "space_group": "Pnma", "share_of_atoms": 0.5, "formation_energy_eV_per_atom": -1.492, "structure_is_by_analogy": true}, {"formula": "Eu2O2I", "space_group": "I4/mmm", "share_of_atoms": 0.417, "formation_energy_eV_per_atom": -2.891, "structure_is_from": "our own calculations"}, {"formula": "H2", "share_of_atoms": 0.083}], "energy_above_that_mixture_meV_per_atom": -32}, "structure": {"cell": {"a": 12.005, "b": 4.341, "c": 7.47, "beta": 108.24}, "sites": [["Eu", "4i", 0.2005, 0, 0.2788], ["O", "4i", 0.3407, 0, 0.5995], ["H", "4i", 0.4229, 0, 0.6096], ["I", "4i", 0.1006, 0, 0.8045]], "relaxed_in": "r²SCAN", "before_relaxation": {"source": "a calculated one, made by putting other elements into a structure from the Materials Project or the Crystallography Open Database and relaxing it with the learned potential PET-OMat", "space_group": "C2/m", "cell": {"a": 12.108, "b": 4.363, "c": 7.596, "beta": 108.16}, "sites": [["Eu", "4i", 0.2035, 0, 0.2808], ["O", "4i", 0.34, 0, 0.6025], ["H", "4i", 0.423, 0, 0.6145], ["I", "4i", 0.1002, 0, 0.8085]]}}, "notes_on_the_results": {"notes": ["Through its 3 O and 4 I, Eu shares edges with 7 Eu, and corners with 4 Eu.", "The formation energy is relative to distorted bcc Eu (antiferromagnetic in r²SCAN), O₂ molecules, H₂ molecules and solid I₂.", "Another structure of this formula, one built by analogy with a form of SrOHI, in space group Pnma, is level with the crystal, and its volume is about 7% smaller.", "Going by its formulas, the lowest mixture of competing phases holds more trivalent Eu than the crystal does. r²SCAN binds that ion too weakly, and so puts the crystal too low against that mixture.", "The band gap is indirect, from a point near k = (0.92, 0.38, −0.13) to Γ. Both edges of the gap belong to the majority spin. The least direct gap within one spin lies at Γ. r²SCAN puts europium's filled 4f states too high, so the real gap may be much wider than r²SCAN's. Here k is in the reciprocal axes of the conventional cell."]}, "run_times": {"relaxation_and_ground_state": ["Our DFT code, r²SCAN single point, 8 runs (8 atoms, spin-polarised): from 20 s (120 k-points, light settings) to 38 s (192 k-points, light settings) on 4 vCPUs (Intel Xeon), summing to 3.3 min.", "Our DFT code, r²SCAN single point, 15 runs (spin-polarised): from 7 s (16 atoms, 60 k-points, light settings) to 1.8 min (32 atoms, 72 k-points) on 16 vCPUs, summing to 6.1 min.", "Our DFT code, r²SCAN relaxation (8 atoms, 108 k-points, spin-polarised, 6 steps): 13 s on 16 vCPUs (Intel Xeon).", "Our DFT code, r²SCAN single point with band energies, 2 runs (8 atoms, 288 k-points, spin-polarised): 15 s (bands at 33 k-points) and 28 s (bands at 206 k-points) on 16 vCPUs.", "Our DFT code, r²SCAN single point with band energies (8 atoms, 72 k-points, bands at 14 k-points, spin-polarised): 19 s on 4 vCPUs (Intel Xeon).", "Our DFT code, r²SCAN+SOC single point with band energies, 2 runs (8 atoms, 72 k-points): 18 s (bands at 14 k-points) and 20 s (with a search for the band edges over many further k-points) on 16 vCPUs (Intel Xeon).", "Together these used 2.3 vCPU-hours."]}}